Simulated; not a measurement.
{"formula": "YScGe2", "space_group": "Pmc2_1", "property": "Bader charges", "method": {"name": "r²SCAN, with Bader's analysis of the density", "program": "our DFT code", "known_error": "In our tests on over 100 crystals, our DFT code's and VASP's mean charges of an element differed by 0.01 e in the median, and by about 0.3 e at most, in perchlorates, where our DFT code's match a calculation with all the electrons."}, "notes": ["A Bader charge is not an oxidation state: in a salt it's usually smaller, and in an alloy it also counts how the atoms share the space.", "Our own script averages the atoms' charges, and gives any maximum of the density on a bond between two like atoms of a non-metal or metalloid to those atoms.", "Electrons between the atoms, as in an electride, count as an atom's unless the density has a maximum there."], "structure": {"cell": {"a": 3.851, "b": 5.616, "c": 7.753}, "sites": [["Y", "2a", 0, 0.1307, 0], ["Sc", "2b", 0.5, 0.3707, 0.3608], ["Ge", "2a", 0, 0.3976, 0.6369], ["Ge", "2b", 0.5, 0.1065, 0.7225]], "relaxed_in": "r²SCAN", "starting_structure": "a calculated one from the Alexandria database"}, "values": {"mean_charges_e": {"Y": 1.53, "Sc": 1.45, "Ge": -1.49}, "mean_basin_volumes_Å3": {"Y": 16.2, "Sc": 13.1, "Ge": 27.2}}, "ground_state": {"method": "r²SCAN", "program": "our DFT code", "energy_above_hull_meV_per_atom": 40, "magnetic_order": "none"}, "notes_on_the_results": {"notes": ["The remaining notes are on the crystal's structure and ground state.", "Another structure of this formula, one from Alexandria in space group Amm2, lies 7 meV per atom below the crystal."]}, "run_times": {"this_property": ["Our DFT code, r²SCAN single point with Bader charges (8 atoms, 540 k-points): 1.9 min on 4 vCPUs (Intel Xeon)."]}}